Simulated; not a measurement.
{"formula": "CaAg5Sn2", "space_group": "Immm", "property": "Mössbauer parameters", "of": {"nucleus": "119Sn"}, "method": {"name": "r²SCAN", "program": "dft", "known_error": "In our tests its isomer shifts missed 27 measured ones by 0.12 mm/s on average, and its splittings were typically a quarter off, and too large for tin(II)."}, "notes": ["The parameters are for atoms at rest. Velocities are for the γ ray of 23.87 keV. The splitting has the sign of eQVzz, for the excited level's tabulated quadrupole moment Q of −132 mb (Stone, IAEA, INDC(NDS)-0833, 2021).", "The isomer shift is against CaSnO₃ or SnO₂, from the density at the nucleus by a straight line that is fitted to the measured shifts of 27 sites. How well it ranks similar crystals hasn't been tested.", "Spin–orbit coupling is left out, which can move the gradients at and beside Sn. In our tests it moved some heavy elements' by next to nothing, and Bi's in Bi₂Se₃ by over half.", "Where the asymmetry is near 1, the signs and Vzz's axis say little.", "The remaining notes are on the crystal's structure and ground state.", "r²SCAN puts grey tin, the reference for Sn, about 0.1 eV per atom too far below white tin, the metal (against the real difference in Mehl et al., arXiv:2010.07168). So a metal's formation energy can be about 0.1 eV too high for each Sn atom, as our fit to measured intermetallics also finds, with a wide scatter. That changes its energy above the hull only where elemental Sn is a competing phase."], "structure": {"cell": {"a": 4.305, "b": 7.816, "c": 10.553}, "sites": [["Ca", "2a", 0, 0, 0], ["Ag", "2d", 0.5, 0, 0.5], ["Ag", "8l", 0, 0.1812, 0.3653], ["Sn", "4j", 0.5, 0, 0.2375]], "relaxed_in": "r²SCAN", "starting_structure": "a calculated one from the Alexandria database"}, "values": {"sites": {"Sn": {"isomer_shift_mm_per_s": 1.95, "quadrupole_splitting_mm_per_s": -0.61, "Vzz_1e21_V_per_m2": 6.47, "asymmetry": 0.95, "Vzz_axis": "along a"}}}, "ground_state": {"method": "r²SCAN", "program": "dft", "energy_above_hull_meV_per_atom": 99, "magnetic_order": "none"}, "notes_on_the_results": {"notes": ["At Sn, a coarser mesh of k-points changes the quadrupole splitting by 0.03 mm/s.", "By Löwdin's projections, Sn's valence shell holds 1.58 s and 3.36 p electrons, of which the p orbital along the axis of Vzz holds 1.08 electrons, and the two across it 1.14 each on average. These counts move charge from anions to cations, so they compare only between sites with like neighbours, and to about 0.03 electron. In our tests an imbalance of under 0.2 electron followed the gradient poorly. In a few test crystals an s electron was worth about +3.6 mm/s of shift, and a p electron −0.4."]}, "run_times": {"this_property": ["r²SCAN single point with electric field gradients, 2 runs (8 atoms): 9 s (1,080 k-points) and 24 s (2,304 k-points) on 16 vCPUs (AMD EPYC).", "r²SCAN single point (8 atoms, 540 k-points): 30 s on 4 vCPUs (AMD EPYC).", "Together these used 11 vCPU-minutes."]}}